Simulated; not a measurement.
{"formula": "K5InI6", "space_group": "C2/m", "property": "electric field gradients and quadrupole couplings", "method": {"name": "r²SCAN+rVV10", "program": "dft", "known_error": "In our tests on 74 crystals, 83 quadrupole couplings of various elements lay typically 10% from the measured ones, and within 25% four times in five, though small ones can be far off."}, "notes": ["The gradients are for atoms at rest. Vzz is the tensor's principal value of largest size. A coupling is the size of eQVzz/h, for the isotope's tabulated quadrupole moment Q (Stone, IAEA, INDC(NDS)-0833, 2021). A site's number counts its element's sites in the structure's order.", "Spin–orbit coupling is left out, which can move the gradients at and beside In and I. In our tests it moved some heavy elements' by next to nothing, and Bi's in Bi₂Se₃ by over half.", "The remaining notes are on the crystal's structure and ground state.", "The gap of a halide in r²SCAN+rVV10 is typically 25 to 35% too narrow, by our tests."], "values": {"sites": {"K1": {"Vzz_1e21_V_per_m2": -0.041, "asymmetry": 0.79, "isotope": "39K", "quadrupole_coupling_size_MHz": 0.06, "highest_NQR_line_MHz": 0.033}, "K2": {"Vzz_1e21_V_per_m2": -0.027, "asymmetry": 0.01, "isotope": "39K", "quadrupole_coupling_size_MHz": 0.039, "highest_NQR_line_MHz": 0.019}, "K3": {"Vzz_1e21_V_per_m2": 0.027, "asymmetry": 0.39, "isotope": "39K", "quadrupole_coupling_size_MHz": 0.039, "highest_NQR_line_MHz": 0.02}, "In": {"Vzz_1e21_V_per_m2": -0.046, "asymmetry": 0.42, "isotope": "115In", "quadrupole_coupling_size_MHz": 0.85, "highest_NQR_line_MHz": 0.14}, "I1": {"Vzz_1e21_V_per_m2": 4.65, "asymmetry": 0.02, "Vzz_axis": "along its bonds to In and K", "isotope": "127I", "quadrupole_coupling_size_MHz": 77.3, "highest_NQR_line_MHz": 23.2}, "I2": {"Vzz_1e21_V_per_m2": 4.64, "asymmetry": 0.0, "Vzz_axis": "along its bonds to In and K", "isotope": "127I", "quadrupole_coupling_size_MHz": 77.2, "highest_NQR_line_MHz": 23.2}}}, "structure": {"cell": {"a": 8.567, "b": 14.836, "c": 8.565, "beta": 109.47}, "sites": [["K", "2a", 0, 0, 0], ["K", "4g", 0, 0.3342, 0], ["K", "4h", 0, 0.1669, 0.5], ["In", "2d", 0, 0.5, 0.5], ["I", "4i", 0.25, 0, 0.7489], ["I", "8j", 0.2498, 0.3336, 0.7499]], "relaxed_in": "r²SCAN+rVV10", "starting_structure": "a calculated one from the Alexandria database"}, "ground_state": {"method": "r²SCAN+rVV10", "program": "dft", "energy_above_hull_meV_per_atom": 14, "magnetic_order": "none"}, "notes_on_the_results": {"notes": ["By Löwdin's projections, I1's p orbital along the axis of Vzz holds 1.84 electrons, and the two across it 1.91 each on average; I2's p orbital along the axis of Vzz holds 1.84 electrons, and the two across it 1.91 each on average. These counts move charge from anions to cations, so they compare only between sites with like neighbours, and to about 0.03 electron. In our tests an imbalance of under 0.2 electron followed the gradient poorly."]}, "run_times": {"this_property": ["r²SCAN+rVV10 single point with electric field gradients (12 atoms, 100 k-points): 10 s on 16 vCPUs (Intel Xeon).", "r²SCAN+rVV10 single point (12 atoms, 100 k-points): 20 s on 16 vCPUs (Intel Xeon).", "Together these used 8.0 vCPU-minutes."]}}